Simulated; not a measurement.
{"formula": "LiRhSe2", "space_group": "P-3m1", "property": "refractive index and optical absorption", "method": {"name": "r²SCAN by independent particles, moved to HSE06's gap, without excitons, local fields, phonons or spin–orbit coupling", "program": "dft", "known_error": "In our tests on 54 crystals with direct gaps over 1.2 eV, it missed the refractive index measured below the gap by 3% on average, while Abbe numbers were about a quarter too high, and absorption near the edge was often only half the measured."}, "notes": ["The onsets share the error of HSE06's gap. In our tests on 13 compounds of Ru, Rh or Os without moments, to which it gave under 2.3 eV, HSE06's gap was always wider than the measured one, by 0.35 eV on average.", "Coordinates of k are in the reciprocal axes of the conventional cell."], "structure": {"cell": {"a": 3.756, "c": 5.902}, "sites": [["Li", "1a", 0, 0, 0], ["Rh", "1b", 0, 0, 0.5], ["Se", "2d", "1/3", "2/3", 0.284]], "relaxed_in": "r²SCAN", "starting_structure": "a calculated one from the Open Quantum Materials Database"}, "values": {"refractive_index_at_long_wavelengths": 3.63, "electronic_permittivity": 13.2, "refractive_index_at_589_nm": 4.23, "refractive_index_at_589_nm_by_polarisation": {"across c": 4.73, "along c": 3.18}, "birefringence_at_long_wavelengths": 0.45, "birefringence_at_589_nm": 1.554, "abbe_number": null, "onset_of_direct_absorption_at_1_per_μm_eV": 1.55, "onset_above_band_gap_eV": 0.25, "onset_of_direct_absorption_at_10_per_μm_eV": 1.77, "direct_absorption_at_589_nm_per_μm": 38, "efficiency_of_an_ideal_solar_cell_0.5_μm_thick_by_direct_absorption_percent": 24.8}, "ground_state": {"method": "r²SCAN", "program": "dft", "energy_above_hull_meV_per_atom": 0, "magnetic_order": "none"}, "notes_on_the_results": {"notes": ["Every transition is moved up by 0.63 eV, which makes the least direct gap 1.55 eV, as in HSE06. The band gap in HSE06 is 1.30 eV, and without phonons nothing is absorbed between the two.", "The transition across r²SCAN's least direct gap, at a point near k = (0.26, 0, 0.28), is weak: its Kane energy 2|p|²/m is 0.69 eV, as a mean over polarisations (0.11 across c and 1.8 along c). The first transition at that point whose mean Kane energy is 1 eV or more lies 0.97 eV higher.", "Some polarisation reaches 1 per μm at 1.55 eV, and at 1.66 eV all of them do, a spread of 0.12 eV. By axis, it is first reached at 1.66 eV across c and 1.55 eV along c.", "Up to 9 eV, the mean ε₂, smoothed by 0.1 eV, has peaks of 16 at 2.0 eV, 17 at 2.7 eV, 6.2 at 5.3 eV and 6.7 at 7.0 eV.", "Light of 589 nm lies above the direct gap, so the index there is the real part of a complex one, which we haven't tested and which can change fast with the wavelength. The mean index doesn't rise from 656 nm to 486, where it is 4.98 and 4.28, so it has no Abbe number.", "Sunlight (AM1.5G) offers 35.7 mA/cm² above the band gap of 1.30 eV, of which a film 500 nm thick on a mirror, with no reflection at its front, absorbs 26.9 by direct transitions. With only the radiative loss of a perfect absorber with that gap, a film's efficiency would be 24.8%.", "The remaining notes are on the crystal's structure and ground state.", "At its size, the gap in r²SCAN is typically 20 to 40% too narrow, by our tests, and can be under half the real one."]}, "run_times": {"this_property": ["HSE06 single point with band energies (4 atoms, 240 k-points, bands at 6 k-points): 19 s on 16 vCPUs (Intel Xeon).", "r²SCAN single point with independent-particle optics (4 atoms, 450 k-points, 47 bands, k·p interpolation between the k-points): 20 s on 4 vCPUs (Intel Xeon).", "r²SCAN single point with independent-particle optics (4 atoms, 450 k-points, 1 k-point for the optics, 12 empty bands): 5 s on 4 vCPUs (Intel Xeon).", "Together these used 6.7 vCPU-minutes."]}}